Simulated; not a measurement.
{"material": "amorphous BeHfO₃ on InGaAs₂", "family": "amorphous insulators on silicon, germanium and other cubic channels", "design": {"channel": "InGaAs2", "host": "Hf", "guest": "Be", "share": 0.5, "nitrogen": 0}, "what": "one periodic stack of amorphous BeHfO₃ and InGaAs₂(001), with two interfaces", "formula": "Be32Ga24Hf32In24As40O108", "method": "A stack is periodic, with two abrupt interfaces on InGaAs₂(001), and has no native oxide, interlayer, hydrogen or fixed charge. Both of the channel's faces end in Ga and In. The insulator has just enough extra anions to take the electrons of the faces' cut bonds. The channel is an unstrained, ordered cell of eight atoms, and not a random alloy. The insulator was melted and quenched between the faces by the learned potential PET-MAD, with every mass set to 25 u, under restraints that keep the channel whole, its back bonds free of anions, the anions apart and the film unpolarised. Then r²SCAN relaxed it for up to about eight steps at one k-point, with the channel's inner planes held, and lined up the two sides by the potentials at their atoms. The insulator's edges are medians over 6 cells of the glass alone, which PET-MAD quenched and r²SCAN relaxed. They are from PBE0 with 1/ε∞ of exact exchange, in one snapshot of PET-MAD's zero-point and 300 K vibrations. The channel's edges are HSE06's at r²SCAN's lattice, with the valence edge raised as spin–orbit coupling raises r²SCAN's. The code is our DFT code, but for the channel's lattice and spin–orbit shift and the glass's ε∞, which are VASP's.", "check_against_measurements": {"summary": "This method failed its check, against internal photoemission from one group on 12 channels and photoemission from seven groups on silicon. Between channels, a change in the insulator's conduction edge over the channel's valence edge was 0.68 eV off (root mean square), where 0.5 was allowed and predicting no change gives 0.70. A change of insulator was 0.69 eV off for electrons, against 0.64, and 0.87 for holes, against 0.92. Without silica, both were about twice as far off as predicting no change. Against internal photoemission, the conduction edges of insulators other than silica lay 0.5 eV too low on silicon, on average, and 0.5 eV too high on germanium. Barriers for holes were 0.7 eV too high on average, and Al₂O₃'s and HfO₂'s on silicon 0.9 to 2.3 eV too high. Nine of the alloy channels weren't compared, SiGe among them. The channel's gap, which the barrier for electrons subtracts, is unchecked, as are the density, the permittivity and the bonds.", "properties": {}}, "caveats": ["The potential feels no long-range field, and it sets where the ions near the interface end up, and so the interface's dipole. Melting eight pairs again in r²SCAN moved their mean barriers by up to 0.7 eV, and the standard errors leave that out.", "A stack has a gap if r²SCAN gives it over 0.3 eV at its one k-point. The others are averaged in, and the mean is unsound if they are the majority.", "By our own rule, a cell is partly crystallised if its cations' strongest Bragg peak is over half a perfect crystal's. Glassy ones have 0.15 to 0.4 of it, and some lie between.", "The hybrid's gaps of these glasses can miss those of real films by about 2 eV either way. Silica's is 9.9 eV against a measured 8.9 (Afanas'ev and Stesmans, 2000)."], "against_photoemission": "This very pair wasn't compared. In the check's HfO₂ on InGaAs₂, the insulator's conduction edge over the channel's valence edge is within 0.1 eV of one group's measured value, and the barrier for holes is 0.55 eV above what follows from that group's gap of the insulator. This design may miss by another amount.", "this_stack": {"electron_barrier_ev": 3.444, "hole_barrier_ev": 2.58, "r2scan_gap_at_one_k_point_ev": 1.498}, "mean_of_all_stacks": {"electron_barrier_ev": 3.281, "hole_barrier_ev": 2.743, "percent_with_a_gap": 100.0}, "partly_crystallised": false, "strongest_bragg_peak_of_the_cations": 0.183, "mean_atom_of_the_channel_faces": {"bonds_to_insulator_anions": 2.25, "bonds_to_insulator_cations": 0.188, "bonds_along_the_face": 0.0, "share_with_under_four_bonds": 0.0}, "largest_force_left_ev_angstrom": 0.088, "quench_ps": 13.8, "structure_from_learned_potential": {"lattice_angstrom": [[11.782, 0.0, 0.0], [0.0, 11.782, 0.0], [0.0, 0.0, 31.51]], "sites_fractional": [["Ga", 0.0317, 0.0296, 0.4639], ["In", 0.2836, 0.3, 0.4718], ["Ga", 0.9708, 0.481, 0.4697], ["In", 0.2672, 0.7632, 0.4635], ["Ga", 0.5376, 0.0233, 0.4658], ["In", 0.7582, 0.242, 0.4662], ["Ga", 0.5175, 0.5085, 0.4566], ["In", 0.7166, 0.7242, 0.473], ["As", 0.1159, 0.3812, 0.4246], ["As", 0.3927, 0.138, 0.4266], ["As", 0.1206, 0.8783, 0.4193], ["As", 0.3959, 0.6372, 0.415], ["As", 0.6251, 0.3678, 0.418], ["As", 0.8977, 0.129, 0.4191], ["As", 0.6144, 0.8688, 0.4209], ["As", 0.8824, 0.6324, 0.4263], ["Ga", 0.0072, 0.2555, 0.3735], ["In", 0.2589, 0.009, 0.3752], ["Ga", 0.9991, 0.751, 0.3745], ["In", 0.2506, 0.5036, 0.3745], ["Ga", 0.5018, 0.2517, 0.3733], ["In", 0.7536, 0.9985, 0.3756], ["Ga", 0.5063, 0.7589, 0.3699], ["In", 0.7565, 0.5048, 0.3748], ["As", 0.1151, 0.125, 0.3272], ["As", 0.385, 0.375, 0.3272], ["As", 0.1151, 0.625, 0.3272], ["As", 0.385, 0.875, 0.3272], ["As", 0.6151, 0.125, 0.3272], ["As", 0.885, 0.375, 0.3272], ["As", 0.6151, 0.625, 0.3272], ["As", 0.885, 0.875, 0.3272], ["Ga", 0.0, 0.0, 0.2804], ["In", 0.25, 0.25, 0.2804], ["Ga", 0.0, 0.5, 0.2804], ["In", 0.25, 0.75, 0.2804], ["Ga", 0.5, 0.0, 0.2804], ["In", 0.75, 0.25, 0.2804], ["Ga", 0.5, 0.5, 0.2804], ["In", 0.75, 0.75, 0.2804], ["As", 0.1151, 0.375, 0.2337], ["As", 0.385, 0.125, 0.2337], ["As", 0.1151, 0.875, 0.2337], ["As", 0.385, 0.625, 0.2337], ["As", 0.6151, 0.375, 0.2337], ["As", 0.885, 0.125, 0.2337], ["As", 0.6151, 0.875, 0.2337], ["As", 0.885, 0.625, 0.2337], ["Ga", 0.0, 0.25, 0.187], ["In", 0.25, 0.0, 0.187], ["Ga", 0.0, 0.75, 0.187], ["In", 0.25, 0.5, 0.187], ["Ga", 0.5, 0.25, 0.187], ["In", 0.75, 0.0, 0.187], ["Ga", 0.5, 0.75, 0.187], ["In", 0.75, 0.5, 0.187], ["As", 0.1151, 0.125, 0.1402], ["As", 0.385, 0.375, 0.1402], ["As", 0.1151, 0.625, 0.1402], ["As", 0.385, 0.875, 0.1402], ["As", 0.6151, 0.125, 0.1402], ["As", 0.885, 0.375, 0.1402], ["As", 0.6151, 0.625, 0.1402], ["As", 0.885, 0.875, 0.1402], ["Ga", 0.0074, 0.996, 0.0962], ["In", 0.2551, 0.2462, 0.0915], ["Ga", 0.9918, 0.4995, 0.0942], ["In", 0.2576, 0.7434, 0.0941], ["Ga", 0.5055, 0.0014, 0.0914], ["In", 0.742, 0.2565, 0.0909], ["Ga", 0.4969, 0.5003, 0.0904], ["In", 0.7479, 0.7478, 0.0946], ["As", 0.1097, 0.3768, 0.0497], ["As", 0.3952, 0.1249, 0.042], ["As", 0.1289, 0.8741, 0.0491], ["As", 0.3769, 0.623, 0.0402], ["As", 0.6013, 0.3786, 0.0387], ["As", 0.8881, 0.1163, 0.0521], ["As", 0.6166, 0.8666, 0.044], ["As", 0.8644, 0.6119, 0.0476], ["Ga", 0.0353, 0.2102, 0.0117], ["In", 0.28, 0.9767, 0.9982], ["Ga", 0.9996, 0.7426, 0.0155], ["In", 0.207, 0.519, 0.9977], ["Ga", 0.4456, 0.2878, 0.9911], ["In", 0.7947, 0.9549, 0.0088], ["Ga", 0.502, 0.7437, 0.994], ["In", 0.7184, 0.5101, 0.9858], ["Be", 0.484, 0.453, 0.7575], ["Hf", 0.2838, 0.1607, 0.6267], ["O", 0.5714, 0.9907, 0.5962], ["O", 0.7497, 0.5512, 0.6896], ["Hf", 0.8152, 0.9512, 0.817], ["O", 0.7996, 0.9471, 0.7515], ["Be", 0.2875, 0.7655, 0.5466], ["O", 0.6181, 0.2279, 0.7017], ["O", 0.7911, 0.2122, 0.5361], ["O", 0.9328, 0.9839, 0.6662], ["O", 0.4593, 0.099, 0.7622], ["Be", 0.1226, 0.5809, 0.7882], ["Be", 0.1923, 0.1888, 0.7238], ["Hf", 0.9122, 0.8882, 0.9158], ["O", 0.2372, 0.7973, 0.6695], ["O", 0.1987, 0.5666, 0.8295], ["O", 0.8528, 0.3868, 0.4852], ["O", 0.3274, 0.6672, 0.5177], ["Hf", 0.3434, 0.5095, 0.5411], ["O", 0.0425, 0.9943, 0.91], ["O", 0.5931, 0.642, 0.9612], ["O", 0.0666, 0.6341, 0.9799], ["O", 0.0882, 0.474, 0.7673], ["O", 0.1452, 0.3152, 0.8272], ["Be", 0.6198, 0.5069, 0.5389], ["O", 0.4479, 0.0767, 0.6576], ["O", 0.8674, 0.171, 0.717], ["O", 0.5523, 0.6717, 0.7083], ["Be", 0.6449, 0.5863, 0.7216], ["O", 0.4172, 0.9369, 0.8441], ["O", 0.5012, 0.4808, 0.5606], ["Be", 0.3013, 0.8713, 0.8434], ["O", 0.9665, 0.7325, 0.5546], ["Hf", 0.8835, 0.311, 0.9237], ["O", 0.5162, 0.9903, 0.5216], ["O", 0.0311, 0.2931, 0.542], ["Hf", 0.6702, 0.7162, 0.8792], ["O", 0.7827, 0.3659, 0.6576], ["Hf", 0.9468, 0.0191, 0.7298], ["O", 0.9995, 0.9561, 0.5143], ["Hf", 0.1072, 0.7476, 0.8472], ["O", 0.3962, 0.44, 0.4841], ["O", 0.9485, 0.6342, 0.7113], ["Hf", 0.3525, 0.8924, 0.6369], ["Hf", 0.5305, 0.9836, 0.7964], ["O", 0.0689, 0.7011, 0.7844], ["Be", 0.481, 0.6996, 0.6704], ["O", 0.0335, 0.8593, 0.7215], ["O", 0.6239, 0.2314, 0.8791], ["Hf", 0.1497, 0.9892, 0.5497], ["O", 0.8218, 0.0203, 0.9503], ["Be", 0.0281, 0.6223, 0.5491], ["O", 0.2119, 0.0053, 0.647], ["O", 0.1485, 0.1138, 0.991], ["O", 0.7038, 0.4242, 0.5615], ["O", 0.052, 0.7407, 0.6313], ["O", 0.1488, 0.5971, 0.568], ["Hf", 0.9635, 0.2233, 0.8293], ["O", 0.9908, 0.5073, 0.5288], ["O", 0.6663, 0.0521, 0.8214], ["Be", 0.0767, 0.9867, 0.8573], ["Be", 0.5735, 0.077, 0.6375], ["O", 0.0064, 0.2369, 0.9539], ["Hf", 0.5688, 0.3302, 0.5916], ["O", 0.0112, 0.3394, 0.6857], ["O", 0.6784, 0.0251, 0.6708], ["O", 0.8701, 0.4772, 0.9458], ["O", 0.7834, 0.3007, 0.8174], ["O", 0.219, 0.2865, 0.7538], ["O", 0.5635, 0.0479, 0.9282], ["Be", 0.56, 0.5536, 0.9242], ["O", 0.2982, 0.7714, 0.5941], ["O", 0.1375, 0.1129, 0.4978], ["O", 0.9116, 0.1767, 0.6289], ["O", 0.4886, 0.2797, 0.9346], ["Hf", 0.1448, 0.1204, 0.9272], ["O", 0.5662, 0.8287, 0.8989], ["O", 0.8212, 0.7998, 0.6092], ["Be", 0.6232, 0.31, 0.9268], ["Hf", 0.3946, 0.4507, 0.656], ["Hf", 0.7631, 0.1995, 0.6686], ["O", 0.7102, 0.8228, 0.6901], ["O", 0.8619, 0.1759, 0.8805], ["O", 0.4226, 0.5337, 0.7883], ["Hf", 0.4495, 0.9423, 0.9127], ["Be", 0.1179, 0.2037, 0.5349], ["O", 0.0248, 0.5793, 0.872], ["O", 0.1501, 0.2952, 0.6279], ["Be", 0.8292, 0.6002, 0.7301], ["O", 0.4109, 0.853, 0.9673], ["O", 0.2956, 0.742, 0.852], ["Hf", 0.2064, 0.6497, 0.6306], ["O", 0.9776, 0.3616, 0.8733], ["O", 0.9884, 0.2997, 0.7703], ["O", 0.9549, 0.3842, 0.6066], ["O", 0.7778, 0.9459, 0.8806], ["Be", 0.9166, 0.0461, 0.6199], ["O", 0.3785, 0.6204, 0.6581], ["O", 0.1885, 0.1456, 0.5711], ["O", 0.348, 0.195, 0.8474], ["O", 0.6301, 0.4459, 0.9289], ["Hf", 0.454, 0.2998, 0.869], ["O", 0.8505, 0.4868, 0.7618], ["Hf", 0.6619, 0.097, 0.5497], ["Be", 0.2156, 0.2156, 0.8503], ["Be", 0.1262, 0.3467, 0.779], ["O", 0.5464, 0.2214, 0.5454], ["O", 0.7264, 0.675, 0.7519], ["Be", 0.2467, 0.3611, 0.9382], ["O", 0.7344, 0.2488, 0.9459], ["O", 0.3121, 0.3633, 0.9799], ["O", 0.2882, 0.1905, 0.6903], ["O", 0.671, 0.0938, 0.4828], ["O", 0.6464, 0.187, 0.6159], ["O", 0.2355, 0.3753, 0.5331], ["Be", 0.6969, 0.9338, 0.7181], ["Hf", 0.3769, 0.5848, 0.8428], ["O", 0.289, 0.0231, 0.931], ["O", 0.0454, 0.768, 0.908], ["O", 0.4252, 0.3655, 0.7238], ["O", 0.5883, 0.8863, 0.7499], ["Hf", 0.6872, 0.8803, 0.6332], ["O", 0.6181, 0.5786, 0.4964], ["Hf", 0.1354, 0.4423, 0.8709], ["O", 0.7536, 0.8419, 0.5176], ["O", 0.9295, 0.0734, 0.7982], ["Be", 0.6335, 0.7666, 0.7258], ["O", 0.9095, 0.8313, 0.9795], ["O", 0.177, 0.9075, 0.8427], ["O", 0.797, 0.0074, 0.5882], ["O", 0.523, 0.6066, 0.8808], ["Hf", 0.4619, 0.1874, 0.7103], ["Be", 0.6868, 0.4496, 0.6682], ["O", 0.2485, 0.4273, 0.6892], ["Be", 0.2918, 0.3604, 0.7266], ["Be", 0.9665, 0.4311, 0.7629], ["Be", 0.9257, 0.7104, 0.6067], ["O", 0.6105, 0.4744, 0.7471], ["O", 0.0279, 0.9621, 0.595], ["Hf", 0.712, 0.4463, 0.7963], ["O", 0.5672, 0.4401, 0.648], ["O", 0.3453, 0.9982, 0.5841], ["O", 0.409, 0.2927, 0.6214], ["O", 0.8863, 0.5887, 0.6124], ["O", 0.5683, 0.3461, 0.8192], ["O", 0.8211, 0.7148, 0.9106], ["Hf", 0.9143, 0.502, 0.6608], ["O", 0.714, 0.5885, 0.8312], ["O", 0.0769, 0.1323, 0.7232], ["Be", 0.4643, 0.9901, 0.5647], ["O", 0.237, 0.8631, 0.5202], ["O", 0.3473, 0.4369, 0.8724], ["O", 0.7147, 0.7985, 0.8241], ["Be", 0.7253, 0.6886, 0.7989], ["O", 0.2913, 0.4881, 0.6043], ["Be", 0.0148, 0.7299, 0.7372], ["Be", 0.6665, 0.2595, 0.8343], ["Be", 0.1329, 0.3938, 0.6681], ["Hf", 0.9636, 0.6213, 0.9273], ["Hf", 0.1151, 0.4202, 0.5806], ["Hf", 0.8669, 0.3578, 0.5496], ["Hf", 0.8812, 0.8784, 0.5536], ["Be", 0.9846, 0.2425, 0.7224], ["O", 0.1065, 0.1248, 0.8554], ["Hf", 0.7178, 0.0944, 0.9075], ["O", 0.1717, 0.4715, 0.9327], ["O", 0.5066, 0.8146, 0.6448], ["O", 0.9654, 0.881, 0.8443], ["O", 0.0954, 0.5125, 0.6445], ["Be", 0.9971, 0.2764, 0.6367], ["O", 0.2086, 0.2716, 0.905], ["Hf", 0.0802, 0.8895, 0.6585]]}, "structure_after_r2scan": {"lattice_angstrom": [[11.782, 0.0, 0.0], [0.0, 11.782, 0.0], [0.0, 0.0, 31.51]], "sites_fractional": [["Ga", 0.0328, 0.0303, 0.4646], ["In", 0.2806, 0.2961, 0.4727], ["Ga", 0.9688, 0.4778, 0.4707], ["In", 0.2662, 0.7626, 0.4639], ["Ga", 0.536, 0.0209, 0.4662], ["In", 0.7558, 0.2409, 0.4667], ["Ga", 0.514, 0.5075, 0.458], ["In", 0.7145, 0.7213, 0.474], ["As", 0.1146, 0.3786, 0.4251], ["As", 0.3914, 0.1375, 0.427], ["As", 0.1181, 0.8766, 0.4199], ["As", 0.3951, 0.6369, 0.4157], ["As", 0.6221, 0.3673, 0.4188], ["As", 0.8975, 0.1291, 0.4196], ["As", 0.6136, 0.8664, 0.4212], ["As", 0.8823, 0.6317, 0.4269], ["Ga", 0.0064, 0.2548, 0.3736], ["In", 0.2577, 0.0075, 0.376], ["Ga", 0.9978, 0.7499, 0.3747], ["In", 0.2493, 0.5021, 0.3753], ["Ga", 0.5004, 0.2508, 0.3737], ["In", 0.7533, 0.9978, 0.3765], ["Ga", 0.5055, 0.7576, 0.3701], ["In", 0.7556, 0.5037, 0.3757], ["As", 0.1151, 0.125, 0.3272], ["As", 0.385, 0.375, 0.3272], ["As", 0.1151, 0.625, 0.3272], ["As", 0.385, 0.875, 0.3272], ["As", 0.6151, 0.125, 0.3272], ["As", 0.885, 0.375, 0.3272], ["As", 0.6151, 0.625, 0.3272], ["As", 0.885, 0.875, 0.3272], ["Ga", 0.0, 0.0, 0.2804], ["In", 0.25, 0.25, 0.2804], ["Ga", 0.0, 0.5, 0.2804], ["In", 0.25, 0.75, 0.2804], ["Ga", 0.5, 0.0, 0.2804], ["In", 0.75, 0.25, 0.2804], ["Ga", 0.5, 0.5, 0.2804], ["In", 0.75, 0.75, 0.2804], ["As", 0.1151, 0.375, 0.2337], ["As", 0.385, 0.125, 0.2337], ["As", 0.1151, 0.875, 0.2337], ["As", 0.385, 0.625, 0.2337], ["As", 0.6151, 0.375, 0.2337], ["As", 0.885, 0.125, 0.2337], ["As", 0.6151, 0.875, 0.2337], ["As", 0.885, 0.625, 0.2337], ["Ga", 0.0, 0.25, 0.187], ["In", 0.25, 0.0, 0.187], ["Ga", 0.0, 0.75, 0.187], ["In", 0.25, 0.5, 0.187], ["Ga", 0.5, 0.25, 0.187], ["In", 0.75, 0.0, 0.187], ["Ga", 0.5, 0.75, 0.187], ["In", 0.75, 0.5, 0.187], ["As", 0.1151, 0.125, 0.1402], ["As", 0.385, 0.375, 0.1402], ["As", 0.1151, 0.625, 0.1402], ["As", 0.385, 0.875, 0.1402], ["As", 0.6151, 0.125, 0.1402], ["As", 0.885, 0.375, 0.1402], ["As", 0.6151, 0.625, 0.1402], ["As", 0.885, 0.875, 0.1402], ["Ga", 0.0058, 0.9969, 0.0961], ["In", 0.2542, 0.2473, 0.0913], ["Ga", 0.9902, 0.501, 0.094], ["In", 0.2554, 0.7457, 0.0938], ["Ga", 0.5032, 0.0022, 0.091], ["In", 0.7396, 0.2588, 0.0911], ["Ga", 0.4954, 0.5017, 0.0898], ["In", 0.7456, 0.7494, 0.094], ["As", 0.1076, 0.3776, 0.0497], ["As", 0.3927, 0.126, 0.0416], ["As", 0.1247, 0.8753, 0.0489], ["As", 0.3743, 0.6239, 0.0401], ["As", 0.5994, 0.3783, 0.0387], ["As", 0.8852, 0.1191, 0.053], ["As", 0.6112, 0.867, 0.0436], ["As", 0.8605, 0.6105, 0.0472], ["Ga", 0.0324, 0.2112, 0.0124], ["In", 0.2747, 0.9771, 0.998], ["Ga", 0.9941, 0.7441, 0.0158], ["In", 0.2028, 0.5224, 0.9978], ["Ga", 0.4422, 0.2895, 0.9907], ["In", 0.7877, 0.9613, 0.0098], ["Ga", 0.4961, 0.7456, 0.9926], ["In", 0.7132, 0.5108, 0.9848], ["Be", 0.4827, 0.4456, 0.7605], ["Hf", 0.2801, 0.161, 0.6284], ["O", 0.5691, 0.9889, 0.5968], ["O", 0.7447, 0.5513, 0.6902], ["Hf", 0.8104, 0.9409, 0.8163], ["O", 0.7943, 0.9496, 0.751], ["Be", 0.2867, 0.7633, 0.5469], ["O", 0.615, 0.224, 0.7033], ["O", 0.7879, 0.2104, 0.5365], ["O", 0.9308, 0.9828, 0.6665], ["O", 0.4589, 0.0918, 0.7635], ["Be", 0.1222, 0.576, 0.7871], ["Be", 0.1894, 0.1849, 0.7258], ["Hf", 0.9036, 0.8866, 0.9177], ["O", 0.2349, 0.7959, 0.6696], ["O", 0.1926, 0.5591, 0.829], ["O", 0.8505, 0.3849, 0.486], ["O", 0.3255, 0.6639, 0.5182], ["Hf", 0.3395, 0.5066, 0.542], ["O", 0.0313, 0.9962, 0.9055], ["O", 0.5845, 0.6397, 0.9609], ["O", 0.0609, 0.6363, 0.98], ["O", 0.085, 0.4699, 0.7661], ["O", 0.1428, 0.3181, 0.8281], ["Be", 0.6161, 0.5032, 0.54], ["O", 0.446, 0.0747, 0.6582], ["O", 0.8644, 0.1677, 0.7182], ["O", 0.5486, 0.6717, 0.7093], ["Be", 0.6404, 0.5858, 0.7224], ["O", 0.406, 0.9324, 0.8437], ["O", 0.4974, 0.4773, 0.5612], ["Be", 0.2889, 0.8674, 0.8417], ["O", 0.9652, 0.7304, 0.5548], ["Hf", 0.8757, 0.3094, 0.9241], ["O", 0.5153, 0.9862, 0.5219], ["O", 0.0277, 0.2892, 0.5431], ["Hf", 0.6607, 0.7169, 0.8806], ["O", 0.7786, 0.3645, 0.6591], ["Hf", 0.9443, 0.0149, 0.73], ["O", 0.0001, 0.9568, 0.5149], ["Hf", 0.086, 0.7467, 0.845], ["O", 0.3918, 0.4375, 0.4847], ["O", 0.9438, 0.6331, 0.7106], ["Hf", 0.3505, 0.8905, 0.6369], ["Hf", 0.5282, 0.9746, 0.7976], ["O", 0.0698, 0.6951, 0.7816], ["Be", 0.4773, 0.697, 0.6711], ["O", 0.0307, 0.8565, 0.7213], ["O", 0.6209, 0.2363, 0.8783], ["Hf", 0.1509, 0.9886, 0.5505], ["O", 0.807, 0.0186, 0.9498], ["Be", 0.0265, 0.6198, 0.5497], ["O", 0.2108, 0.0036, 0.6472], ["O", 0.1431, 0.1133, 0.9916], ["O", 0.7005, 0.4207, 0.5624], ["O", 0.0494, 0.7383, 0.6316], ["O", 0.1463, 0.593, 0.5687], ["Hf", 0.9547, 0.2223, 0.8299], ["O", 0.9875, 0.5048, 0.5297], ["O", 0.6591, 0.0476, 0.8239], ["Be", 0.0891, 0.0008, 0.8588], ["Be", 0.5714, 0.0744, 0.6382], ["O", 0.9981, 0.2349, 0.9547], ["Hf", 0.5652, 0.3273, 0.5928], ["O", 0.0074, 0.3368, 0.6869], ["O", 0.6753, 0.0222, 0.671], ["O", 0.8651, 0.4761, 0.9461], ["O", 0.7799, 0.3015, 0.8173], ["O", 0.2162, 0.2824, 0.7556], ["O", 0.5509, 0.051, 0.9237], ["Be", 0.5526, 0.5522, 0.9237], ["O", 0.2961, 0.7675, 0.5944], ["O", 0.1391, 0.1136, 0.4984], ["O", 0.9081, 0.1752, 0.6299], ["O", 0.4849, 0.2827, 0.9345], ["Hf", 0.1352, 0.1237, 0.9275], ["O", 0.5591, 0.8288, 0.9024], ["O", 0.8201, 0.7985, 0.6094], ["Be", 0.619, 0.3105, 0.9265], ["Hf", 0.391, 0.4479, 0.6576], ["Hf", 0.7593, 0.1984, 0.6699], ["O", 0.7096, 0.821, 0.6901], ["O", 0.8549, 0.1761, 0.8807], ["O", 0.4179, 0.5303, 0.7893], ["Hf", 0.438, 0.9419, 0.9113], ["Be", 0.1186, 0.2036, 0.5358], ["O", 0.0175, 0.5793, 0.8722], ["O", 0.1463, 0.2928, 0.6296], ["Be", 0.8254, 0.5998, 0.7304], ["O", 0.402, 0.8547, 0.9675], ["O", 0.2854, 0.74, 0.8504], ["Hf", 0.2043, 0.6477, 0.6313], ["O", 0.9722, 0.3594, 0.8741], ["O", 0.9835, 0.2965, 0.7712], ["O", 0.9519, 0.3819, 0.6078], ["O", 0.7777, 0.9452, 0.8796], ["Be", 0.9127, 0.045, 0.6204], ["O", 0.3746, 0.6176, 0.6596], ["O", 0.1881, 0.1448, 0.5721], ["O", 0.3458, 0.1993, 0.8476], ["O", 0.6267, 0.4466, 0.9278], ["Hf", 0.451, 0.3042, 0.8688], ["O", 0.8483, 0.486, 0.7617], ["Hf", 0.6599, 0.095, 0.55], ["Be", 0.2148, 0.2201, 0.8507], ["Be", 0.1229, 0.3446, 0.7798], ["O", 0.5442, 0.2188, 0.5462], ["O", 0.7234, 0.6755, 0.7531], ["Be", 0.2452, 0.3648, 0.9387], ["O", 0.7271, 0.2468, 0.946], ["O", 0.3104, 0.3679, 0.9804], ["O", 0.285, 0.1865, 0.6921], ["O", 0.6685, 0.0924, 0.4829], ["O", 0.6435, 0.1852, 0.6172], ["O", 0.2319, 0.3703, 0.5342], ["Be", 0.6925, 0.9344, 0.7171], ["Hf", 0.3679, 0.5852, 0.8426], ["O", 0.2772, 0.0229, 0.9306], ["O", 0.0352, 0.7698, 0.9085], ["O", 0.4231, 0.3596, 0.7263], ["O", 0.5848, 0.886, 0.7484], ["Hf", 0.6845, 0.8771, 0.6335], ["O", 0.6158, 0.5762, 0.4978], ["Hf", 0.1297, 0.4422, 0.8717], ["O", 0.7544, 0.8412, 0.5175], ["O", 0.9295, 0.064, 0.8029], ["Be", 0.6312, 0.7667, 0.7257], ["O", 0.9055, 0.8399, 0.9817], ["O", 0.1626, 0.9059, 0.8406], ["O", 0.797, 0.0066, 0.5885], ["O", 0.5155, 0.6077, 0.8809], ["Hf", 0.4594, 0.1823, 0.7123], ["Be", 0.6829, 0.4487, 0.6694], ["O", 0.2461, 0.4224, 0.6907], ["Be", 0.2899, 0.3552, 0.7281], ["Be", 0.9635, 0.4281, 0.7622], ["Be", 0.9238, 0.7089, 0.6067], ["O", 0.6073, 0.4748, 0.748], ["O", 0.028, 0.9595, 0.5955], ["Hf", 0.7107, 0.4496, 0.7967], ["O", 0.5635, 0.4381, 0.6493], ["O", 0.343, 0.9923, 0.5835], ["O", 0.405, 0.2913, 0.6222], ["O", 0.8834, 0.5871, 0.6123], ["O", 0.5638, 0.3494, 0.8178], ["O", 0.8124, 0.7155, 0.9133], ["Hf", 0.9109, 0.5016, 0.6611], ["O", 0.7111, 0.5906, 0.8323], ["O", 0.0737, 0.129, 0.7249], ["Be", 0.4629, 0.9866, 0.5649], ["O", 0.2365, 0.8612, 0.5204], ["O", 0.3426, 0.439, 0.8747], ["O", 0.6858, 0.8011, 0.8243], ["Be", 0.7129, 0.691, 0.8002], ["O", 0.2895, 0.4861, 0.6053], ["Be", 0.013, 0.7263, 0.7365], ["Be", 0.6611, 0.2645, 0.8335], ["Be", 0.1295, 0.392, 0.6697], ["Hf", 0.9573, 0.6214, 0.9276], ["Hf", 0.1121, 0.4166, 0.5818], ["Hf", 0.8642, 0.3556, 0.5507], ["Hf", 0.8814, 0.8775, 0.5538], ["Be", 0.9815, 0.2386, 0.7233], ["O", 0.1116, 0.1299, 0.8562], ["Hf", 0.7083, 0.0931, 0.9047], ["O", 0.1672, 0.4739, 0.9335], ["O", 0.5045, 0.8103, 0.6448], ["O", 0.9389, 0.8383, 0.8371], ["O", 0.0931, 0.51, 0.6459], ["Be", 0.993, 0.2749, 0.6381], ["O", 0.2035, 0.2732, 0.907], ["Hf", 0.0783, 0.8877, 0.6583]]}, "definitions": "The barrier for holes is the channel's valence edge less the insulator's, and that for electrons is the insulator's conduction edge less the channel's. By our own rule, the glass's valence edge passes over one filled level for every 20 anions, which in oxides usually puts it 0.2 to 0.7 eV under the highest, and with nitrogen can put it further. Its conduction edge passes over up to as many empty levels that are spread over fewer than ten atoms.", "run_times": ["r²SCAN and HSE06 on the channel's crystal in our DFT code (8 atoms): 279 s on 16 vCPUs (AMD EPYC).", "melt, quench and vibrations of the glass with PET-MAD, 6 runs (115 atoms): 3,082 to 3,896 s each on 4 vCPUs (AMD EPYC).", "r²SCAN relaxation of the glass in our DFT code, 6 runs (115 atoms): 161 to 520 s each on 16 vCPUs (AMD EPYC, Intel Xeon).", "levels of the glass in our DFT code, once with HSE06 and twice with dielectric-dependent PBE0, 6 runs (115 atoms): 367 to 739 s each on 16 vCPUs (AMD EPYC, Intel Xeon).", "melt and quench of the insulator on the channel with PET-MAD, 10 runs (260 atoms): 1,056 to 2,362 s each on 16 vCPUs (AMD EPYC).", "r²SCAN relaxation of the stack in our DFT code, 10 runs (260 atoms): 331 to 962 s each on 16 vCPUs (AMD EPYC, Intel Xeon)."]}